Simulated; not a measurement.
{"formula": "V8N", "space_group": "P4_2/mnm", "property": "dilute substitutional solute", "of": {"solute": "Al"}, "method": {"name": "r²SCAN supercell, relaxed in a fixed cell and corrected for its strain", "program": "dft", "known_error": "In pure non-magnetic metals, plain r²SCAN missed 22 measured heats of solution by 0.13 eV on average and up to 0.5, 32 changes of volume by 0.6 Å³ and up to 3.8, with transition metals' the worst, and 18 bindings with a vacancy by 0.07 eV and up to 0.2, and all three heats at saturation were 0.3 to 0.7 eV too high; no compound was checked."}, "notes": ["One atom of Al took the place of one of V or N in a supercell of 72 atoms that repeats every 10.5 Å, and the atoms were relaxed in the fixed cell. Each of four unlike sites was calculated.", "An element's sites are numbered in the order in which the structure lists them."], "caution": "Some of these results are doubtful; see the notes after them.", "values": {"replaces": "V", "site": ["V", "8i", 0.1149, 0.6268, 0], "heat_of_solution_from_its_element_eV": -0.46, "chemical_potential_of_the_replaced_atom_for_that_heat_from_its_element_eV": -0.03, "heat_of_solution_at_saturation_eV": 0.55, "change_of_volume_Å3_per_solute_atom": 1.5}, "structure": {"cell": {"a": 8.678, "c": 2.959}, "sites": [["V", "4f", 0.1569, 0.1569, 0], ["V", "4f", 0.3877, 0.3877, 0], ["V", "8i", 0.1149, 0.6268, 0], ["N", "2a", 0, 0, 0]], "relaxed_in": "r²SCAN", "starting_structure": "a calculated one from the Materials Project"}, "ground_state": {"method": "r²SCAN", "program": "dft", "energy_above_hull_meV_per_atom": 0, "magnetic_order": "none"}, "notes_on_the_results": {"notes": ["Its heat of solution on V3 is −0.46 eV, counted from fcc Al (space group Fm-3m), so dissolving it gives off heat. That is for the growth of the host that favours the solute most, with a chemical potential, counted from the element at 0 K, of −0.03 eV for V, in equilibrium with solid V₂N from the Materials Project. The heat would be 0.16 eV on V1, 0.88 eV on V2 and 3.33 eV on N, in the growth that favours each. So those differences needn't be site preferences. The Al prefers the site of V3 to that of N by 4.06 eV where the host is grown poorest in V, and the site of V3 to that of N by 3.76 eV where it is poorest in N. At saturation the heat on V3 is 0.55 eV, with chemical potentials, counted from the elements at 0 K, of −1.01 eV for Al and −0.03 eV for V, in equilibrium with solid V₂N from the Materials Project and solid V₃Al from our own calculations. That heat depends on how stable solid V₃Al really is, for which only a predicted structure was used. The higher the heat at saturation, the less dissolves.", "With the Al on V3, relaxing moves the nearest atoms: 11 V by between 0.04 Å inwards and 0.09 Å outwards. The Al ends 0.11 Å off the site, and as nearest neighbours has 12 V at 2.58 to 2.93 Å. By the cell's stress and the host's bulk modulus, each atom of Al would swell the crystal by 1.5 Å³, or 12% of a mean atom's volume. This state has no moments, and no run started with one on the solute.", "On V1 the Al would change the volume by +1.1 Å³, and has 1 N at 1.94 Å. On V2 it would change the volume by +1.4 Å³, and has 2 N at 2.06 Å. On N it would change the volume by +15.4 Å³, ends 0.70 Å off the site, and has 6 V at 2.21 to 2.52 Å.", "No site between the atoms was calculated. Each cell was relaxed again after the Al had been pushed 0.3 Å off its place, so that no symmetry could hold it. That lowered the cell's energy by 0.32 eV for the lone Al on N, and the results above are for that form. A lower form may still have been missed. Zero-point motion and the entropy of vibrations are left out."]}, "run_times": {"this_property": ["Choice of a supercell: 2 s on 16 vCPUs (Intel Xeon).", "r²SCAN single point, 13 runs: from 13 s (18 atoms, 768 k-points) to 8.1 min (72 atoms, 192 k-points) on 16 vCPUs (AMD EPYC), summing to 35 min.", "r²SCAN relaxation in a fixed cell, 13 runs (72 atoms, 3×3×3 k-mesh): from 47 s (5 steps) to 4.3 min (8 steps) on 16 vCPUs (AMD EPYC), summing to 23 min.", "Together these used 15 vCPU-hours.", "Its runs, timed or not, include those on the perfect crystal, but not any shared ones behind its elements' energies and its competing phases."]}}